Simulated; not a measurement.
{"formula": "Ca3In2Sn3", "space_group": "Cmcm", "property": "electric field gradients and quadrupole couplings", "method": {"name": "r²SCAN", "program": "dft", "known_error": "In our tests on 74 crystals, 83 quadrupole couplings of various elements lay typically 10% from the measured ones, and within 25% four times in five, though small ones can be far off."}, "notes": ["The gradients are for atoms at rest. Vzz is the tensor's principal value of largest size. A coupling is the size of eQVzz/h, for the isotope's tabulated quadrupole moment Q (Stone, IAEA, INDC(NDS)-0833, 2021). A site's number counts its element's sites in the structure's order.", "Spin–orbit coupling is left out, which can move the gradients at and beside In and Sn. In our tests it moved some heavy elements' by next to nothing, and Bi's in Bi₂Se₃ by over half."], "caution": "Some of these results are doubtful; see the notes after them.", "structure": {"cell": {"a": 4.727, "b": 12.139, "c": 15.974}, "sites": [["Ca", "4c", 0, 0.1698, 0.25], ["Ca", "8f", 0, 0.4411, 0.1137], ["In", "8f", 0, 0.2569, 0.6037], ["Sn", "4c", 0, 0.8919, 0.25], ["Sn", "8f", 0, 0.1156, 0.0481]], "relaxed_in": "r²SCAN", "starting_structure": "a calculated one from the Alexandria database"}, "values": {"sites": {"Ca1": {"Vzz_1e21_V_per_m2": 1.21, "asymmetry": 0.68, "isotope": "43Ca", "quadrupole_coupling_size_MHz": 1.19, "highest_NQR_line_MHz": 0.243}, "Ca2": {"Vzz_1e21_V_per_m2": 1.63, "asymmetry": 0.34, "isotope": "43Ca", "quadrupole_coupling_size_MHz": 1.6, "highest_NQR_line_MHz": 0.339}, "In": {"Vzz_1e21_V_per_m2": 3.42, "asymmetry": 0.61, "Vzz_axis": "towards a neighbouring Sn", "isotope": "115In", "quadrupole_coupling_size_MHz": 63.8, "highest_NQR_line_MHz": 10.3}, "Sn1": {"Vzz_1e21_V_per_m2": -19.8, "asymmetry": 0.07}, "Sn2": {"Vzz_1e21_V_per_m2": 8.37, "asymmetry": 0.57}}}, "ground_state": {"method": "r²SCAN", "program": "dft", "energy_above_hull_meV_per_atom": 69, "magnetic_order": "none"}, "notes_on_the_results": {"notes": ["By Löwdin's projections, In's p orbital along the axis of Vzz holds 0.68 electrons, and the two across it 0.76 each on average. These counts move charge from anions to cations, so they compare only between sites with like neighbours, and to about 0.03 electron. In our tests an imbalance of under 0.2 electron followed the gradient poorly.", "At Ca1, Ca2, Sn1 and Sn2, a coarser mesh of k-points may change the gradient by up to a quarter, or by 0.04 × 10²¹ V/m² where it is small."]}, "run_times": {"this_property": ["r²SCAN single point with electric field gradients, 2 runs (16 atoms): 21 s (192 k-points) and 30 s (480 k-points) on 16 vCPUs (AMD EPYC).", "r²SCAN single point (16 atoms, 192 k-points): 15 s on 16 vCPUs (AMD EPYC).", "Together these used 18 vCPU-minutes."]}}